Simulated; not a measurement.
{"formula": "Co2ZnGe", "space_group": "Fm-3m", "property": "magnetic moments under pressure", "method": {"name": "r²SCAN, from cells of slightly less and more volume with the shape and atoms relaxed, at 0 K", "program": "dft", "known_error": "In our tests of r²SCAN on three strongly magnetic metals, the net moment's fall with pressure was within 12% of the measured one in two of them, but three times too small in YFe₂, and in 29 crystals whose d ln m/d ln V was 1 or more, another meta-GGA found no magnetic order in half, and typically differed by a factor of two in the rest."}, "notes": ["The remaining notes are on the crystal's structure and ground state.", "r²SCAN puts the magnetic metals Cr, Fe and Co too low in energy beside many of their compounds, so one that has been made can seem unstable, most of all where that element is among its competing phases.", "r²SCAN can give a metal moments that are too large, or that the real one lacks, and can choose the wrong order."], "caution": "The crystal's structure or ground state is in some doubt; see the notes after the results.", "values": {"log_moment_slope_with_log_volume": 2.49, "hydrostatic_bulk_modulus_GPa": 185}, "structure": {"cell": {"a": 5.691}, "sites": [["Co", "8c", 0.25, 0.25, 0.25], ["Zn", "4a", 0, 0, 0], ["Ge", "4b", 0.5, 0.5, 0.5]], "relaxed_in": "r²SCAN", "starting_structure": "a calculated one from the Materials Project"}, "ground_state": {"method": "r²SCAN", "program": "dft", "energy_above_hull_meV_per_atom": 50, "magnetic_order": "antiferromagnetic"}, "notes_on_the_results": {"notes": ["With 2% less and more volume (steps of 0.02 in ln V), and the shape and atoms relaxed, in the same magnetic order, the pressure changes by +3.89 and −3.52 GPa, which is a bulk modulus of 185 GPa.", "The integral of the spin density's size, which is 0.44 μB per atom, changes by −4.87% when squeezed and by +5.07% when stretched, so d ln m/d ln V is 2.49.", "The remaining notes are on the crystal's structure and ground state.", "In its magnetic order, a distortion strains the crystal by up to 2.1%, which is averaged out in the structure that is given."]}, "run_times": {"this_property": ["r²SCAN relaxation in a fixed cell, 5 runs (8 atoms, 864 k-points, spin-polarised, 1 step): 18 to 30 s each on 16 vCPUs (AMD EPYC), summing to 1.9 min."]}}